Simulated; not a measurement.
{"formula": "SrNb6O16", "space_group": "Amm2", "property": "point defect", "of": {"defect": "Sr vacancy"}, "method": {"name": "r²SCAN supercell at one k-point, searched from several starting structures in PBEsol, corrected for its size, and set against HSE06's band edges", "program": "VASP 6.6.1, with our DFT code for the band edges and the permittivity, and pydefect 0.10.1 for the correction", "known_error": "This sort of defect wasn't checked systematically, but donors' levels deeper than 0.1 eV were 0.4 eV from measured ones on average, and anion vacancies' 0.6 eV; formation energies were 0.5 eV off for Schottky and Frenkel pairs, nearly all in halides, and a like calculation of neutral oxygen vacancies was 0.8 eV off."}, "notes": ["Charges from +4 to −2 were calculated, in a supercell of 69 atoms whose images lie 9.8 Å apart. There, at one mean-value k-point, away from Γ, VASP relaxed 41 defect structures with PBEsol, and then, with r²SCAN, the best at each charge that the defect held. A relaxation stops, often at its first step in the second functional, once it is predicted to gain under 4 meV more in the first or 8 meV in the second, and that gain is counted. One that runs out of steps may have up to 50 meV left. The size correction (after Kumagai and Oba) uses a static permittivity taken as 77 to over 200 by axis. In our DFT code's perturbation theory with r²SCAN a polar vibration is imaginary, at 204i cm⁻¹, so the crystal has no static permittivity of its own, and that vibration is taken as real and very soft.", "At a charge of 0 or above, the vacancy's holes can bond the anions around it in many ways. So further starting structures brought those anions together, or moved one towards the empty site. The most promising new structures, if any, were also relaxed in r²SCAN, and count where it finds them clearly lower. A still lower one isn't ruled out.", "Only the nearest neighbours are listed, so longer bonds may be left out.", "The remaining notes are on the crystal's structure and ground state.", "The gap in r²SCAN is typically 20 to 30% too narrow, by our tests."], "caution": "Some of these results are doubtful; see the notes after them.", "structure": {"cell": {"a": 3.862, "b": 10.36, "c": 14.839}, "sites": [["Sr", "2a", 0, 0, -0.0004], ["Nb", "2b", 0.5, 0, 0.1915], ["Nb", "2b", 0.5, 0, 0.4052], ["Nb", "4e", 0.5, 0.1817, 0.8369], ["Nb", "4e", 0.5, 0.1869, 0.5837], ["O", "2a", 0, 0, 0.1748], ["O", "2a", 0, 0, 0.396], ["O", "2b", 0.5, 0, 0.5417], ["O", "2b", 0.5, 0, 0.8864], ["O", "4d", 0, 0.1716, 0.8601], ["O", "4d", 0, 0.1861, 0.5863], ["O", "4e", 0.5, 0.1242, 0.288], ["O", "4e", 0.5, 0.1277, 0.0845], ["O", "4e", 0.5, 0.1483, 0.7145], ["O", "4e", 0.5, 0.1926, 0.4452]], "relaxed_in": "r²SCAN", "starting_structure": "a calculated one from the Materials Project"}, "values": {"stable_charges": null, "transition_levels": null, "formation_energy_with_fermi_level_at_valence_band_top_eV": null, "formation_energy_with_fermi_level_in_mid_gap_eV": null}, "ground_state": {"method": "r²SCAN", "program": "our DFT code", "energy_above_hull_meV_per_atom": 19, "magnetic_order": "none"}, "notes_on_the_results": {"notes": ["By its imaginary polar vibration the perfect crystal would distort at 0 K, and these numbers are for the undistorted form.", "In our DFT code's perturbation theory with r²SCAN a polar vibration at Γ is imaginary, at 204i cm⁻¹, so the crystal would distort, unless zero-point motion or heat holds it. The numbers below are for its undistorted form, and may include some of that distortion's gain. Any correction for the cell's size uses a stand-in for its permittivity. So they are printed only as calculated, and, whatever is said below, none counts as a value.", "The band edges are HSE06's, by our DFT code, 3.1 eV apart. Aligned by the mean electrostatic potential, HSE06's valence-band top lies 0.69 eV below r²SCAN's, and its conduction-band bottom 0.29 eV above r²SCAN's, whose gap is 2.15 eV with the supercell's settings. Unless it is said below, a deep level stays put while those edges move, so its depth changes by that edge's shift.", "As the Fermi level rises through the gap, the defect's charge goes from +4 to +3, then −2. (+4/+3) lies 0.49 eV above the valence-band top and 2.65 eV below the conduction-band bottom. (+3/−2) lies 0.76 eV above the valence-band top and 2.37 eV below the conduction-band bottom. It takes more than one electron at once (negative U), and there the charge +2 lies 0.36 eV higher, +1 lies 0.26 eV higher, 0 lies 0.47 eV higher and −1 lies 0.20 eV higher.", "At a charge of −2, its 9 nearest O (at first 2.56 to 2.73 Å away) move by up to 0.3 Å outwards. At a charge of +3, with one unpaired electron and 85% of the atoms' spin on two O, one O atom nearby moves 2.9 Å, into the empty site, and then has 1 O at 1.34 Å, while one other O atom moves 2.3 Å, and 4 atoms have between them formed 2 O–O bonds of 1.34 to 1.46 Å. At a charge of +4, one O atom nearby moves 2.7 Å, into the empty site, and then has 1 O at 1.33 Å, while one other O atom moves 2.2 Å, and 4 atoms have between them formed 2 O–O bonds of 1.33 to 1.42 Å.", "At a charge of +2 it can rearrange, but the best such structure that was found misses being stable by 0.36 eV where it comes nearest: one O atom nearby moves 2.4 Å, into the empty site, and then has 2 O at 1.43 to 1.52 Å.", "Formation energy: 0.95 eV with the Fermi level in mid-gap (−0.21 eV at the valence-band top and −2.19 eV at the conduction-band bottom), under the conditions of growth that favour the defect most, with a chemical potential, counted from the element at 0 K, of −6.90 eV for Sr, in equilibrium with O₂ gas at 1000 K and 1 bar, solid Nb₂O₅ from the Materials Project and solid SrNb₄O₁₁ (structure by analogy). Under the conditions that favour it least, it costs 2.10 eV more. Where the energy is below zero, the defect would form until it had moved the Fermi level. These energies put the crystal 19 meV per atom above its competing phases of other formulas, which is within the functional's error, so it is taken as level with them, which narrows the chemical potentials' range or fixes them.", "At a charge of +3 the defect can capture an electron from the conduction-band bottom, which frees 2.02 eV. The atoms then rearrange, by 13.9 amu^½ Å in mass-weighted distance, and give 1.46 eV to phonons, so the emission peaks at 0.56 eV. Of that relaxation, 0.46 eV is the correction for the cell's size, mostly for the ions' polarisation beyond it. The motion and its forces are only those within the cell. An atom moves by 1.5 Å or more, so that distance is too long if a like site lies nearer. By the forces that set off that motion, the phonons' mean energy is 69 meV, and so the Huang–Rhys factor is 21. That makes the band 0.75 eV wide at half its height in the cold, and 0.80 eV at 300 K. The two states' parabolas cross 0.05 eV up, which is the classical barrier to capture without light. Any error in HSE06's gap passes into these energies. This capture is at the level (+3/+2), 1.12 eV above the valence-band top and 2.02 eV below the conduction-band bottom. That isn't among the levels above, since the state at a charge of +2 misses being stable by 0.36 eV where it comes nearest. In that state, one O atom nearby moves 2.4 Å, into the empty site, and then has 2 O at 1.43 to 1.52 Å."]}, "run_times": {"this_property": ["Our DFT code, r²SCAN single point (23 atoms, 40 k-points): 19 s on 4 vCPUs (AMD EPYC).", "Our DFT code, HSE06 single point with band energies (23 atoms, 54 k-points, bands at 4 k-points): 3.1 min on 16 vCPUs (AMD EPYC).", "Our DFT code, r²SCAN single point with band energies (23 atoms, 64 k-points, bands at 4 k-points): 27 s on 4 vCPUs (AMD EPYC).", "Our DFT code, r²SCAN DFPT Γ-point phonons, permittivity and Born charges with their ground state (23 atoms, 63 k-points, further k-points of its own for the field's response): 91 s on 16 vCPUs (AMD EPYC).", "pydefect, finite-size charge corrections, 47 runs: 2 to 4 s each on 4 vCPUs, summing to 1.9 min.", "Its runs, timed or not, include those on the perfect crystal, and any on an element, but not those behind its hull of competing phases."]}}